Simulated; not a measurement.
{"formula": "Cu2AuInS4", "space_group": "I-42m", "property": "relaxed structure and formation energy", "method": {"name": "r²SCAN", "program": "dft", "known_error": "On compounds other than oxides and halides in our tests, it missed measured formation enthalpies by 0.06 eV per atom and volumes by 1.6% on average. Its competing phases and elements may have used any of our builds. Put on one zero, their energies agreed within 0.13 meV per atom in nine of ten, but about one magnetic run in fifty ended in another state."}, "notes": ["A learned potential took the relaxation's first steps, and DFT finished it. No distortion of lower symmetry was looked for, except any that an order of spins or orbitals brings, so the crystal may be unstable against one.", "The values with spin–orbit coupling rest on a further run, with no atom moved. All the others leave it out.", "The hull is built from a list of measured and predicted phases of these elements, in the same method. Most of those were relaxed by a learned potential and then loosely by DFT, which in a few left the potential's cell as it was.", "In our tests the cohesive energies of 22 transition metals missed by 0.4 eV per atom on average, and a compound carries its elements' errors in proportion.", "The states at the Fermi level are averaged over about 0.1 eV.", "The formation energy is relative to fcc Cu, fcc Au, tetragonal In and orthorhombic S₈.", "Our list of phases has no other structure of this formula, so none was compared."], "structure": {"cell": {"a": 5.425, "c": 11.074}, "sites": [["Cu", "4d", 0, 0.5, 0.25], ["Au", "2a", 0, 0, 0], ["In", "2b", 0, 0, 0.5], ["S", "8i", 0.2464, 0.2464, 0.1402]], "relaxed_in": "r²SCAN", "before_relaxation": {"source": "a calculated one from the Alexandria database", "space_group": "I-42m", "cell": {"a": 5.493, "c": 11.12}, "sites": [["Cu", "4d", 0, 0.5, 0.25], ["Au", "2a", 0, 0, 0], ["In", "2b", 0, 0, 0.5], ["S", "8i", 0.2459, 0.2459, 0.1406]]}}, "values": {"formation_energy_eV_per_atom": -0.339, "energy_above_hull_meV_per_atom": 94, "cohesive_energy_eV_per_atom": 3.52, "band_gap_eV": 0.0, "states_at_fermi_level_per_eV_per_atom": 0.71, "unenhanced_sommerfeld_coefficient_mJ_per_K2_per_mol_of_atoms": 1.67, "density_g_per_cm3": 5.78, "volume_Å3_per_atom": 20.37, "magnetic_order": "none", "formation_energy_with_spin_orbit_eV_per_atom": -0.342, "band_gap_with_spin_orbit_eV": 0.0, "states_at_fermi_level_with_spin_orbit_per_eV_per_atom": 0.69, "dimensions_of_bonding": 3, "is_polar": false, "nearest_neighbours_Å": {"Cu–S": 2.27, "Au–S": 2.45, "In–S": 2.49}, "neighbours": {"Cu": "4 S at 2.27 Å [CuS₄ tetrahedron, angles 107 to 115°]", "Au": "4 S at 2.45 Å [AuS₄ tetrahedron, angles 101 to 114°]", "In": "4 S at 2.49 Å [InS₄ tetrahedron, angles 103 to 113°]", "S": "2 Cu at 2.27 Å, 1 Au at 2.45 Å and 1 In at 2.49 Å"}, "shortest_distances_of_other_pairs_Å": {"Cu–Cu": 3.84, "Au–In": 3.84, "Cu–Au": 3.88, "Cu–In": 3.88}, "lowest_mixture_of_other_formulas": [{"formula": "Cu2InS3", "space_group": "Fdd2", "share_of_atoms": 0.75, "formation_energy_eV_per_atom": -0.535, "structure_is_from": "Alexandria"}, {"formula": "AuS", "space_group": "C2/m", "share_of_atoms": 0.25, "formation_energy_eV_per_atom": -0.126, "structure_is_from": "our own calculations"}], "energy_above_that_mixture_meV_per_atom": 94}, "notes_on_the_results": {"notes": ["Through its 4 S, Cu shares corners with 4 Cu (Cu–S–Cu 115°), 4 Au and 4 In. Through its 4 S, Au shares corners with 8 Cu and 4 In. Through its 4 S, In shares corners with 8 Cu and 4 Au.", "No lower state came from starting with parallel or opposed spins."]}, "run_times": {"relaxation_and_ground_state": ["The learned potential PET-MAD, first guess at the structure, which DFT may not use (8 atoms): 16 s on 4 vCPUs (AMD EPYC).", "r²SCAN single point, 10 runs: from 9 s (8 atoms, 200 k-points, light settings) to 34 s (16 atoms, 100 k-points, spin-polarised, light settings) on 4 vCPUs (AMD EPYC), summing to 3.0 min.", "r²SCAN single point, 2 runs (16 atoms, 128 k-points, spin-polarised, light settings): 13 to 14 s each on 16 vCPUs (AMD EPYC).", "r²SCAN relaxation (8 atoms, 245 k-points, 5 steps): 17 s on 4 vCPUs (AMD EPYC).", "r²SCAN relaxation (8 atoms, 600 k-points, 4 steps): 12 s on 16 vCPUs (AMD EPYC).", "r²SCAN single point with band energies (8 atoms, 288 k-points, bands at 153 k-points): 13 s on 16 vCPUs (AMD EPYC).", "r²SCAN single point with density of states (8 atoms, 147 k-points, 1,176-point k-mesh for the density of states): 18 s on 4 vCPUs (AMD EPYC).", "r²SCAN+SOC single point with density of states (8 atoms, 147 k-points, 1,176-point k-mesh for the density of states): 18 s on 16 vCPUs (AMD EPYC).", "Together these used 34 vCPU-minutes."]}}